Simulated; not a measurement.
{"formula": "Ag2ScInO4", "space_group": "P-3m1", "property": "point defect", "of": {"defect": "Ag vacancy"}, "method": {"name": "HSE06 supercell at one k-point, with the atoms held where r²SCAN left them after a search in PBEsol, and corrected for its size", "program": "VASP 6.6.1, with our DFT code for the band gap and the permittivities, and pydefect 0.10.1 for the correction"}, "notes": ["Charges from +1 to −1 were calculated, in a supercell of 72 atoms whose images lie 9.7 Å apart. There, at one mean-value k-point, away from Γ, VASP relaxed ten defect structures with PBEsol, and then, with r²SCAN, the best at each charge that the defect held. A relaxation stops, often at its first step in the second functional, once it is predicted to gain under 4 meV more in the first or 8 meV in the second, and that gain is counted. One that runs out of steps may have up to 50 meV left. The size correction (after Kumagai and Oba) uses a static permittivity of 7.9 to 11.8 by axis.", "The remaining notes are on the crystal's structure and ground state.", "r²SCAN puts Cu's and Ag's filled d levels too high, so such a compound's gap is typically 0.8 to 1.5 eV too narrow, and can close."], "caution": "Some of these results are doubtful; see the notes after them.", "values": {"host_band_gap_eV": 2.18, "stable_charges": [0, -1], "transition_levels": [{"charges": "0/-1", "above_valence_band_eV": null, "below_conduction_band_eV": null}]}, "structure": {"cell": {"a": 3.243, "c": 12.524}, "sites": [["Ag", "2d", "1/3", "2/3", 0.246], ["Sc", "1a", 0, 0, 0], ["In", "1b", 0, 0, 0.5], ["O", "2d", "1/3", "2/3", 0.0805], ["O", "2d", "1/3", "2/3", 0.4126]], "relaxed_in": "r²SCAN", "starting_structure": "a calculated one from the Open Quantum Materials Database"}, "ground_state": {"method": "r²SCAN", "program": "our DFT code", "energy_above_hull_meV_per_atom": 3, "magnetic_order": "none"}, "notes_on_the_results": {"notes": ["VASP then ran HSE06 on two of the defect's structures and on the perfect cell, with the atoms held. Those are the states that were stable in r²SCAN or might become so, and the hybrid hasn't tested any other charge. The valence-band top is the perfect cell's highest level, moved by r²SCAN's step from its k-point to the true top, and the gap of 2.2 eV is HSE06's by our DFT code.", "A carrier is widely spread in the hybrid. In so small a cell its exchange with itself and the size correction then make its level too deep, so that isn't settled. In our tests such acceptors came out 0.15 to 0.35 eV deeper than measured.", "As the Fermi level rises through the gap, the defect's charge goes from 0 to −1. (0/−1) isn't settled, and came out 0.17 eV above the valence-band top and 2.00 eV below the conduction-band bottom. No positive state was found to be stable in the gap.", "Counting from the valence-band top, the study from r²SCAN's energies, in the same gap, has (0/−1) shallow, about 0.1 eV from the valence-band top by a hydrogen-like model.", "At a charge of −1, its 2 nearest O (at first 2.08 Å away) move about 0.05 Å outwards. At a charge of 0, with one unpaired electron, its 2 nearest O (at first 2.08 Å away) move about 0.05 Å outwards.", "At a charge of 0 a carrier has a wide orbital, which in so small a cell gains up to 0.13 eV too much by exchange with itself, so it may be bound that much less."], "on_the_method": {"known_error": "This sort of defect wasn't checked systematically, but donors' levels deeper than 0.1 eV were 0.3 eV from measured ones on average, and anion vacancies' 0.5 eV."}}, "run_times": {"this_property": ["Our DFT code, r²SCAN single point (8 atoms, 98 k-points): 7 s on 4 vCPUs (Intel Xeon).", "Our DFT code, HSE06 single point with band energies (8 atoms, 225 k-points, bands at 2 k-points): 63 s on 16 vCPUs (AMD EPYC).", "Our DFT code, r²SCAN single point with band energies (8 atoms, 225 k-points, bands at 4 k-points): 7 s on 4 vCPUs (Intel Xeon).", "Our DFT code, r²SCAN DFPT Γ-point phonons, permittivity and Born charges with their ground state (8 atoms, 225 k-points, further k-points of its own for the field's response): 25 s on 16 vCPUs (AMD EPYC).", "pydefect, finite-size charge corrections, 15 runs: 2 to 3 s each on 4 vCPUs, summing to 34 s.", "Its runs, timed or not, include those on the perfect crystal, and the semilocal search for the defect's structures."]}}